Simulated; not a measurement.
{"formula": "ThCo2Sn2", "space_group": "P4/nmm", "property": "Bader charges", "method": {"name": "r²SCAN, with Bader's analysis of the density", "program": "our DFT code", "known_error": "In our tests on over 100 crystals, our DFT code's and VASP's mean charges of an element differed by 0.01 e in the median, and by about 0.3 e at most, in perchlorates, where our DFT code's match a calculation with all the electrons."}, "notes": ["Sites are numbered by element in the order of the structure's list, and are given only where an element's atoms differ by 0.05 e or more.", "A Bader charge is not an oxidation state: in a salt it's usually smaller, and in an alloy it also counts how the atoms share the space.", "Our own script averages the atoms' charges, and gives any maximum of the density on a bond between two like atoms of a non-metal or metalloid to those atoms.", "Electrons between the atoms, as in an electride, count as an atom's unless the density has a maximum there.", "The values leave out spin–orbit coupling.", "The remaining notes are on the crystal's structure and ground state.", "r²SCAN puts the magnetic metals Cr, Fe and Co too low in energy beside many of their compounds, so one that has been made can seem unstable, most of all where that element is among its competing phases.", "r²SCAN can give a metal moments that are too large, or that the real one lacks, and can choose the wrong order."], "caution": "The crystal's structure or ground state is in some doubt; see the notes after the results.", "values": {"mean_charges_e": {"Th": 1.75, "Co": -0.56, "Sn": -0.31}, "charges_of_unlike_sites_e": {"Co1": -0.48, "Co2": -0.64, "Sn1": -0.2, "Sn2": -0.42}, "mean_basin_volumes_Å3": {"Th": 23.5, "Co": 16.1, "Sn": 22.0}}, "structure": {"origin_choice": 2, "cell": {"a": 4.42, "c": 10.199}, "sites": [["Th", "2c", 0.25, 0.25, 0.237], ["Co", "2a", 0.75, 0.25, 0], ["Co", "2c", 0.25, 0.25, 0.6311], ["Sn", "2b", 0.75, 0.25, 0.5], ["Sn", "2c", 0.25, 0.25, 0.8744]], "relaxed_in": "r²SCAN", "starting_structure": "a calculated one from the Materials Project"}, "ground_state": {"method": "r²SCAN", "program": "our DFT code", "energy_above_hull_meV_per_atom": 89, "magnetic_order": "antiferromagnetic"}, "notes_on_the_results": {"notes": ["The remaining notes are on the crystal's structure and ground state.", "Learned potentials relaxed some other structures of this formula and put them higher, and DFT didn't calculate them, so one may still be lower.", "In its magnetic order, a distortion strains the crystal by up to 0.6% and shifts atoms by up to 0.05 Å, which is averaged out in the structure that is given."]}, "run_times": {"this_property": ["Our DFT code, r²SCAN single point with Bader charges (20 atoms, 216 k-points, spin-polarised): 1.8 min on 16 vCPUs (AMD EPYC)."]}}